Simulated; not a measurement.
{"formula": "Li6Mn2O7", "space_group": "P-1", "property": "altermagnetism and spin splitting", "method": {"name": "r²SCAN+U (U = 1.7 eV on Mn)", "program": "dft", "known_error": "Its classing of a given order agreed with a second analysis for all 137 antiferromagnets in our tests, so it is as sure as the calculated order and structure."}, "notes": ["In the calculated order, spins are parallel out to 2.90 Å, and opposed in all of the Mn–Mn pairs at 3.84 Å and in 1/3 at 4.91 Å. The real crystal's pattern can be another.", "The remaining notes are on the crystal's structure and ground state.", "In our tests on oxides, the gap in r²SCAN with a U missed measured ones by 0.5 eV on average, and was about as often too wide as too narrow.", "r²SCAN+U can choose the wrong magnetic order, or give one to a crystal that really has none."], "structure": {"cell": {"a": 4.908, "b": 4.94, "c": 5.685, "alpha": 88.2, "beta": 73.24, "gamma": 78.19}, "sites": [["Li", "2i", 0.265, 0.5797, 0.4396], ["Li", "2i", 0.2762, 0.1309, 0.1681], ["Li", "2i", 0.2967, 0.1409, 0.691], ["Mn", "2i", 0.2453, 0.6378, 0.931], ["O", "1a", 0, 0, 0], ["O", "2i", 0.0048, 0.505, 0.771], ["O", "2i", 0.4635, 0.7604, 0.6442], ["O", "2i", 0.4858, 0.717, 0.1192]], "relaxed_in": "r²SCAN+U (U = 1.7 eV on Mn)", "starting_structure": "a calculated one from the Open Quantum Materials Database"}, "values": {"is_altermagnet": false, "largest_spin_moment_within_a_sphere_μB": 2.54}, "ground_state": {"method": "r²SCAN+U", "program": "dft", "energy_above_hull_meV_per_atom": 31, "magnetic_order": "antiferromagnetic"}, "notes_on_the_results": {"notes": ["It isn't an altermagnet, since a translation takes one spin's atoms to the other's, which makes the two spins' bands the same at every k-point. None of the orders that were searched is one."]}}